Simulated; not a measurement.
{"formula": "Mg2RhIrSn4", "space_group": "Amm2", "property": "orbital make-up of the electronic states", "method": {"name": "r²SCAN, with Löwdin's projections of the states", "program": "our DFT code", "known_error": "In our tests on 61 crystals, our DFT code and VASP agreed within 0.05 eV on a centre and 1 point on a share nine times in ten, but another choice of orbitals often changes a share by 10 to 60% of itself, and typically moves a centre by 0.1 eV, or by 0.3 for an early metal's d and 0.7 for a metal's p."}, "notes": ["Our DFT code projects the states on free atoms' orbitals, made orthogonal by Löwdin's method, and our own script averages over energy, so counts and shares are approximate.", "A shell's centre is the mean energy of the middle 80% of its filled states, over all its element's atoms, and its marks are the means around their 10% and 90% points. Its count includes its share of the bonds, so a formally empty shell has one too.", "Energies are from the Fermi level, and states are counted down to −12 eV, or −17 for Sn 5s and Sn 5p. A shell may have gaps between its marks, so its centre is a mean and needn't be a level. Weight in a distant band can pull a mark far out, and the centre too.", "Densities of states are of both spins, and are converged to about 5%, except beside narrow peaks and in dips. Those at the Fermi level are averaged over about 0.1 eV, so beside a steep edge they take in its tail.", "The rest of the states lies in shells that aren't named, such as most elements' outer s, or in no orbital, as between the atoms. Most metals' empty p shells aren't projected on, so their neighbours' counts and shares take in part of that weight.", "These states are calculated without spin–orbit coupling, which would split Ir 5d and Sn 5p.", "The remaining notes are on the crystal's structure and ground state.", "r²SCAN puts grey tin, the reference for Sn, about 0.1 eV per atom too far below white tin, the metal (against the real difference in Mehl et al., arXiv:2010.07168). So a metal's formation energy can be about 0.1 eV too high for each Sn atom, as our fit to measured intermetallics also finds, with a wide scatter. That changes its energy above the hull only where elemental Sn is a competing phase."], "values": {"filled_shells": {"Rh 4d": {"electrons_per_atom": 8.6, "centre_eV": -2.77, "lower_mark_eV": -4.5, "upper_mark_eV": -1.5}, "Ir 5d": {"electrons_per_atom": 8.3, "centre_eV": -2.92, "lower_mark_eV": -4.9, "upper_mark_eV": -1.4}, "Sn 5s": {"electrons_per_atom": 1.4, "centre_eV": -7.89, "lower_mark_eV": -10.5, "upper_mark_eV": -2.8}, "Sn 5p": {"electrons_per_atom": 2.9, "centre_eV": -3.72, "lower_mark_eV": -7.9, "upper_mark_eV": -0.8}}, "states_at_the_fermi_level_per_eV_per_atom": 0.3, "mean_states_per_eV_per_atom_in_ranges_from_the_fermi_level": {"−1.5 to 0 eV": 0.39, "−0.3 to 0 eV": 0.31, "0 to 0.3 eV": 0.26, "0 to 1.5 eV": 0.28}, "shares_at_the_fermi_level_percent": {"Sn 5p": 46, "Ir 5d": 15, "Rh 4d": 14, "Sn 5s": 7, "the rest": 19}, "states_at_the_fermi_level_per_eV_per_atom_of_its_element": {"Rh 4d": 0.32, "Ir 5d": 0.35, "Sn 5s": 0.042, "Sn 5p": 0.27}}, "structure": {"cell": {"a": 8.13, "b": 4.069, "c": 9.849}, "sites": [["Mg", "2a", 0, 0, 0], ["Mg", "2b", 0.5, 0, 0.1363], ["Rh", "2a", 0, 0, 0.284], ["Ir", "2b", 0.5, 0, 0.8507], ["Sn", "4c", 0.2031, 0, 0.7098], ["Sn", "4c", 0.2955, 0, 0.4246]], "relaxed_in": "r²SCAN", "starting_structure": "a calculated one from the Open Quantum Materials Database"}, "ground_state": {"method": "r²SCAN", "program": "our DFT code", "energy_above_hull_meV_per_atom": 7, "magnetic_order": "none"}, "notes_on_the_results": {"notes": ["Within 1.5 eV of the Fermi level the density of states, per eV and atom and averaged over about 0.1 eV, is highest (0.52) at the lower end of that range. Within 1.5 eV of the Fermi level it is lowest (0.22) at +0.55 eV."]}, "run_times": {"this_property": ["Our DFT code, r²SCAN single point with density of states (8 atoms, 500 k-points, 2,592-point k-mesh for the density of states): 50 s on 16 vCPUs (AMD EPYC)."]}}